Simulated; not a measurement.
{"formula": "Na2CrZr2S6", "space_group": "C2/m", "property": "relaxed structure and formation energy", "method": {"name": "r²SCAN", "program": "dft", "known_error": "On magnetic metals in our tests, it missed measured formation enthalpies by 0.08 eV per atom and volumes by 2% on average. Its competing phases and elements may have used any of our builds. Put on one zero, their energies agreed within 0.13 meV per atom in nine of ten, but about one magnetic run in fifty ended in another state."}, "notes": ["A learned potential took the relaxation's first steps, and DFT finished it. No distortion of lower symmetry was looked for, except any that an order of spins or orbitals brings, so the crystal may be unstable against one.", "The hull is built from a list of measured and predicted phases of these elements, in the same method. Most of those were relaxed by a learned potential and then loosely by DFT, which in a few left the potential's cell as it was.", "In our tests the cohesive energies of 22 transition metals missed by 0.4 eV per atom on average, and a compound carries its elements' errors in proportion.", "The states at the Fermi level are averaged over about 0.1 eV.", "A label such as S1 counts that element's sites, in the structure's order.", "The formation energy is relative to bcc Na, antiferromagnetic bcc Cr, ω-Zr (lower in r²SCAN than its usual form) and orthorhombic S₈.", "Our list of phases has no other structure of this formula, so none was compared.", "Without a U, r²SCAN can turn an insulating sulfide or selenide with moments into a metal, as r²SCAN did GaV₄S₈ in our tests, though most such metals had no gap in HSE06 either.", "r²SCAN can give a metal moments that are too large, or that the real one lacks, and can choose the wrong order."], "caution": "Some of these results are doubtful; see the notes after them.", "values": {"formation_energy_eV_per_atom": -1.585, "energy_above_hull_meV_per_atom": 22, "cohesive_energy_eV_per_atom": 4.74, "band_gap_eV": 0.0, "states_at_fermi_level_per_eV_per_atom": 0.3, "unenhanced_sommerfeld_coefficient_mJ_per_K2_per_mol_of_atoms": 0.71, "density_g_per_cm3": 3.41, "volume_Å3_per_atom": 20.9, "magnetic_order": "ferromagnetic", "kind_of_order_is_decided_in_this_method": false, "net_moment_μB_per_formula_unit": 2.05, "dimensions_of_bonding": 3, "is_polar": false, "nearest_neighbours_Å": {"Cr–S": 2.45, "Zr–S": 2.58, "Na–S": 2.83}, "neighbours": {"Na": "6 S (2 at 2.83, 2 at 2.84 and 2 at 2.89 Å) [NaS₆ octahedron, angles 75 to 103°]", "Cr": "6 S (2 at 2.45 and 4 at 2.46 Å) [CrS₆ octahedron]", "Zr": "6 S (4 at 2.58 and 2 at 2.59 Å) [ZrS₆ octahedron, angles 85 to 92°]", "S1": "1 Cr at 2.45 Å, 2 Zr at 2.58 Å and 2 Na at 2.83 Å", "S2": "1 Cr at 2.46 Å, 2 Zr at 2.58 and 2.59 Å and 2 Na at 2.84 and 2.89 Å"}, "shortest_distances_of_other_pairs_Å": {"Na–Na": 3.58, "Zr–Zr": 3.59, "Cr–Zr": 3.61, "Na–Zr": 3.97, "Na–Cr": 4.0}, "lowest_mixture_of_other_formulas": [{"formula": "NaZr2S4", "space_group": "P2/m", "share_of_atoms": 0.636, "formation_energy_eV_per_atom": -1.8, "structure_is_by_analogy": true}, {"formula": "NaCrS2", "space_group": "R-3m", "share_of_atoms": 0.364, "formation_energy_eV_per_atom": -1.269, "structure_is_from": "the Materials Project"}], "energy_above_that_mixture_meV_per_atom": 22}, "structure": {"cell": {"a": 6.278, "b": 10.818, "c": 7.097, "beta": 107.43}, "sites": [["Na", "4g", 0, 0.1704, 0], ["Cr", "2c", 0, 0, 0.5], ["Zr", "4h", 0, 0.3339, 0.5], ["S", "4i", 0.243, 0, 0.287], ["S", "8j", 0.232, 0.1586, 0.7136]], "relaxed_in": "r²SCAN", "before_relaxation": {"source": "a calculated one from the Alexandria database", "space_group": "C2/m", "cell": {"a": 6.254, "b": 10.776, "c": 7.213, "beta": 107.22}, "sites": [["Na", "4g", 0, 0.1706, 0], ["Cr", "2c", 0, 0, 0.5], ["Zr", "4h", 0, 0.3331, 0.5], ["S", "4i", 0.2419, 0, 0.2885], ["S", "8j", 0.2318, 0.1574, 0.7129]]}}, "notes_on_the_results": {"notes": ["Through its 6 S, Na shares edges with 3 Na, 2 Cr and 4 Zr, and corners with 2 Cr and 4 Zr. Through its 6 S, Cr shares edges with 4 Na and 6 Zr, and corners with 4 Na. Through its 6 S, Zr shares edges with 4 Na, 3 Cr and 3 Zr, and corners with 4 Na.", "The magnetic order is undecided, since the lowest states are too close to rank with confidence.", "Its Fermi level lies about 0.6 eV above a gap of about 1.2 eV, with 1 electron between them for every 11 atoms."]}, "run_times": {"relaxation_and_ground_state": ["The learned potential PET-OMat, first guess at the structure, which DFT may not use (11 atoms): 9 s on 4 vCPUs (Intel Xeon).", "r²SCAN single point, 2 runs (11 atoms): 13 s (45 k-points, spin-polarised) and 15 s (180 k-points, light settings) on 4 vCPUs (Intel Xeon).", "r²SCAN single point, 13 runs (spin-polarised): from 7 s (11 atoms, 180 k-points, light settings) to 44 s (44 atoms, 48 k-points, light settings) on 16 vCPUs (Intel Xeon), summing to 4.9 min.", "r²SCAN relaxation (11 atoms, 180 k-points, spin-polarised, 6 steps): 30 s on 16 vCPUs (Intel Xeon).", "r²SCAN single point with band energies, 2 runs (11 atoms, 450 k-points, spin-polarised): 29 s (bands at 10 k-points) and 75 s (bands at 272 k-points) on 16 vCPUs (Intel Xeon).", "Together these used 1.9 vCPU-hours."]}}